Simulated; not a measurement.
{"formula": "TlBe2WF8", "space_group": "R-3", "property": "band gap", "method": {"name": "HSE06, without phonons or spin–orbit coupling", "program": "dft", "known_error": "In our one test on a magnet of a 4d or 5d metal HSE06's gap was about 2 eV wider than the measured one, and in 44 magnetic insulators of 3d metals it missed by 0.7 eV on average."}, "notes": ["The least direct gap is taken within one spin.", "Spin–orbit coupling, which is left out, may narrow this gap.", "In our tests on 202 insulators with thallium, it took 0.15 eV off the gap in the median, and up to 1.0.", "Excitations within a partly filled d shell can absorb light far below this gap.", "An atomic sphere holds only a third to three quarters of a 4d or 5d ion's spin.", "Coordinates of k are in the reciprocal axes of the conventional cell.", "The remaining notes are on the crystal's structure and ground state.", "The gap in r²SCAN+U may be too narrow, but a U on Mo or W can also open a gap in a crystal that is really a metal.", "The magnetic orders were compared without spin–orbit coupling, which is strong on W, and can change which is lowest.", "r²SCAN+U can choose the wrong magnetic order, or give one to a crystal that really has none."], "caution": "The crystal's structure or ground state is in some doubt; see the notes after the results.", "structure": {"cell": {"a": 4.858, "c": 24.771}, "sites": [["Tl", "3a", 0, 0, 0], ["Be", "6c", 0, 0, 0.2418], ["W", "3b", 0, 0, 0.5], ["F", "6c", 0, 0, 0.3017], ["F", "18f", 0.0181, 0.309, 0.218]], "relaxed_in": "r²SCAN+U (U = 3 eV on W)", "starting_structure": "a calculated one from the Alexandria database"}, "values": {"band_gap_eV": 3.55, "gap_type": "indirect, but nearly direct", "valence_top_at": "Γ", "conduction_bottom_at": "zone-boundary point k = (0, 0, 1.5)", "least_direct_gap_eV": 3.57, "least_direct_gap_at": "zone-boundary point k = (0, 0, 1.5)", "band_gap_with_spin_orbit_eV": null, "sizes_of_the_largest_moments_within_atomic_spheres_μB": {"W": 1.53}}, "ground_state": {"method": "r²SCAN+U", "program": "dft", "energy_above_hull_meV_per_atom": 30, "band_gap_eV": 3.71, "band_gap_with_spin_orbit_eV": 3.54, "magnetic_order": "ferromagnetic", "kind_of_order_is_decided_in_this_method": false}, "notes_on_the_results": {"notes": ["Both edges belong to the majority spin.", "HSE06 with spin–orbit coupling isn't set up here for magnets. The change that the coupling makes in r²SCAN+U would leave a gap of 3.38 eV, but what it does to this partly filled shell there needn't hold in HSE06.", "The remaining notes are on the crystal's structure and ground state.", "The lowest calculated mixture of competing phases rests on the fitted energy of W, with which that metal's compounds are usually off by 0.1 eV for each of its atoms, and seldom by over 0.3. Alloys and other metal-rich compounds of W are left out in r²SCAN+U, and one of them might lower the mixture.", "The magnetic order is undecided, since the lowest states are too close to rank with confidence.", "The gap depends on the order: in r²SCAN+U and on the same k-points, another state, with opposed spins and no net moment, has a gap that is 0.19 eV wider."]}, "run_times": {"this_property": ["HSE06 single point, 2 runs (12 atoms, 32 k-points, spin-polarised): 19 to 20 s each on 16 vCPUs (Intel Xeon).", "PBEsol+U single point (12 atoms, 25 k-points, spin-polarised): 4 s on 4 vCPUs (Intel Xeon).", "Together these used 11 vCPU-minutes."]}}